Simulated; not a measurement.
{"formula": "ScZr5Au6", "space_group": "Cm", "property": "Mössbauer parameters", "of": {"nucleus": "197Au"}, "method": {"name": "r²SCAN", "program": "dft", "known_error": "Those of linear gold(I) were 11 to 38% too small, and those of square-planar gold(III) up to 1.9 mm/s off, most of all where the measured one is near zero. These runs use the DFT code's usual PAW data, as the ground state did."}, "notes": ["The hyperfine field rests on the calculated magnetic order, leaves out its orbital and dipolar parts, which can be as large, and isn't given as a value. It has hardly been tested at this nucleus, and may be several times off.", "Spin–orbit coupling is left out, which can move the gradients at and beside Au. In our tests it moved some heavy elements' by next to nothing, and Bi's in Bi₂Se₃ by over half.", "The gradients are those of the magnetic state, whose order, uneven filling of the orbitals or slight distortion can give a site a gradient or an asymmetry that the structure's symmetry forbids.", "The line was fitted to shifts from −1.47 to +2.45 mm/s, so one outside that range may be further off.", "The remaining notes are on the crystal's structure and ground state.", "r²SCAN can give a metal moments that are too large, or that the real one lacks, and can choose the wrong order."], "structure": {"cell": {"a": 14.322, "b": 7.071, "c": 4.895, "beta": 106.97}, "sites": [["Sc", "2a", 0, 0, 0], ["Zr", "2a", 0.1826, 0, 0.5792], ["Zr", "2a", 0.3549, 0, 0.2965], ["Zr", "2a", 0.5042, 0, 0.9644], ["Zr", "2a", 0.6435, 0, 0.5806], ["Zr", "2a", 0.8096, 0, 0.28], ["Au", "4b", 0.1688, 0.2153, 0.057], ["Au", "4b", 0.3329, 0.2772, 0.801], ["Au", "4b", 0.495, 0.2946, 0.5069]], "relaxed_in": "r²SCAN", "starting_structure": "a calculated one from the Alexandria database"}, "values": {"sites": {"Au1": {"isomer_shift_mm_per_s": null, "quadrupole_splitting_mm_per_s": -1.31, "Vzz_1e21_V_per_m2": -11.4, "asymmetry": 0.71, "Vzz_axis": "at 77° to its shortest bond (to Sc)", "contact_hyperfine_field_T": null}, "Au2": {"isomer_shift_mm_per_s": null, "quadrupole_splitting_mm_per_s": 1.44, "Vzz_1e21_V_per_m2": 13.3, "asymmetry": 0.31, "Vzz_axis": "at 27° to its shortest bond (to Sc)", "contact_hyperfine_field_T": null}, "Au3": {"isomer_shift_mm_per_s": null, "quadrupole_splitting_mm_per_s": -1.9, "Vzz_1e21_V_per_m2": -17.8, "asymmetry": 0.16, "Vzz_axis": "towards a neighbouring Au", "contact_hyperfine_field_T": null}}}, "ground_state": {"method": "r²SCAN", "program": "dft", "energy_above_hull_meV_per_atom": 41, "magnetic_order": "ferromagnetic"}, "notes_on_the_results": {"notes": ["The parameters are for atoms at rest. Velocities are for the γ ray of 77.3 keV. The splitting has the sign of eQVzz, for the ground level's tabulated quadrupole moment Q of +547 mb (Stone, IAEA, INDC(NDS)-0833, 2021). A site's number counts its element's sites in the structure's order.", "At Au1 the isomer shift comes out as +5.47 mm/s.", "At Au1 the calculation gives a contact hyperfine field of −10.5 T, counted as positive along the crystal's net spin moment.", "At Au2 the isomer shift comes out as +5.07 mm/s.", "At Au2 the calculation gives a contact hyperfine field of −3.4 T, counted as positive along the crystal's net spin moment.", "At Au3 the isomer shift comes out as +5.29 mm/s.", "At Au3 the calculation gives a contact hyperfine field of −13.4 T, counted as positive along the crystal's net spin moment.", "By Löwdin's projections in the DFT code, Au1's d orbitals hold 9.52 electrons, and dxy + dx²−y² − (dxz + dyz)/2 − dz² is 0.00, with z along the axis of Vzz; Au2's d orbitals hold 9.54 electrons, and dxy + dx²−y² − (dxz + dyz)/2 − dz² is 0.00, with z along the axis of Vzz; Au3's d orbitals hold 9.53 electrons, and dxy + dx²−y² − (dxz + dyz)/2 − dz² is +0.02, with z along the axis of Vzz. These counts move charge from anions to cations, so they compare only between sites with like neighbours, and to about 0.03 electron. A positive imbalance makes Vzz more positive, but uneven p orbitals, which aren't counted, often outweigh it.", "The isomer shift is against a source in Pt, from the density at the nucleus by a straight line that is fitted to the measured shifts of 12 sites. It misses those by nearly a fifth of their range, so the shift isn't given as a value.", "The remaining notes are on the crystal's structure and ground state.", "The crystal's relaxation began in space group C2/m with 12 atoms in the primitive cell, and didn't keep that symmetry."]}, "run_times": {"this_property": ["r²SCAN single point with electric field gradients (12 atoms, 880 k-points, spin-polarised): 6.8 min on 16 vCPUs (Intel Xeon).", "r²SCAN single point with electric field gradients on a coarser k-mesh as a check (12 atoms, 384 k-points, spin-polarised): 2.9 min on 16 vCPUs (Intel Xeon).", "r²SCAN single point (12 atoms, 480 k-points, spin-polarised): 2.3 min on 16 vCPUs (AMD EPYC).", "Together these used 3.2 vCPU-hours."]}}